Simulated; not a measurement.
{"material": "Ti₅Ge₃ on H-terminated diamond(001)", "family": "contacts to diamond", "design": {"semiconductor": "diamond", "face": "(001)", "contact": "Ti5Ge3", "termination": "H"}, "name": "Ti₅Ge₃ on H-terminated diamond(001)", "semiconductor": "diamond", "semiconductor_face": "(001)", "contact": "Ti5Ge3", "contact_structure": "Mn₅Si₃ type", "contact_space_group": "P6_3/mcm", "spin": "none, so any magnetic order is left out", "terminating_element": "H", "segregated_element": null, "method": "Periodic cells of alternating semiconductor and contact, each with two interfaces and its own orientation of the contact, which takes the strain. The learned potential PET-MAD chose each cell's endings and arrangement. Our DFT code then relaxed all but the semiconductor's middle in r²SCAN (PAW, 480 eV). A barrier joins r²SCAN's Fermi level to the bulk's HSE06 band edges through the electrostatic potential in that middle, with spin–orbit coupling in the valence edge. It and the interface energy are means of the cell's two interfaces. The interface energy is against the bulk semiconductor and the strained contact, whose strain energy is the learned potential's, at the chemical potentials given, which are in the middle of any range that is left free, and against the pure element for any added atoms. That with no reservoir has each cell at the potentials that favour it least, of those that the two crystals allow. A relaxation has settled once its forces are under 0.12 eV/Å and the next step promises under 0.03 eV, or once they are under 0.35 eV/Å and two steps have gained under 0.03 eV.", "check_against_measurements": {"summary": "This method failed its comparison with measurements on such contacts. Against published hole barriers of 38 contacts on bare or terminated diamond, it was 0.62 eV off (root mean square), and 0.31 eV too high on average. The difference between two contacts or terminations was 0.66 eV off, which ties with the 0.67 eV of predicting none. Compounds and interface energies are unchecked. That comparison came before terminated faces were made to keep their order, and a rerun of most of those cases was no better. The calculated gap is 5.30 eV, against a measured 5.47 (as quoted by Baumann and Nemanich, Journal of Applied Physics 83, 2072, 1998). So these values are this method's, and aren't known to be a real contact's.", "properties": {}}, "notes": ["with one cell, the barrier is that of the arrangement found, and another search could give a different one", "every interface is clean and at 0 K; the search lets the outer 3 to 4 Å of each crystal mix, which for a reactive metal can take up most or all of the contact, as that may be only 11 Å thick", "the search is short and can miss the lowest arrangement, and the barriers have no image lowering or band bending", "the k-mesh is shifted to leave out the zone's centre, so states at a band's very edge aren't sampled; a negative barrier means that the Fermi level lies in the band, and its size is rough", "VASP supplied the band edges' small steps from the k-mesh to the true extrema, and the spin–orbit shift", "each face has one terminating atom for each of its outer atoms, and the search favoured arrangements that keep that layer on it under the contact"], "caution": "Some of these results are doubtful; see the notes after them.", "electron_barrier_eV": 4.89, "hole_barrier_eV": 0.4, "hse06_band_gap_eV": 5.3, "interface_energy_J_per_m2": 2.03, "interface_energy_with_no_reservoir_J_per_m2": 2.03, "values_are": "means over the cells", "cells_without_a_result": 0, "barrier_standard_error_eV": 0.14, "barrier_standard_error_is": "from the 0.14 eV by which such a contact's cells usually scatter", "chemical_potentials_against_the_elements_eV": {"C": 0.0, "Ti": -0.61, "Ge": -1.01}, "cells": [{"contact_face": "(10-10)", "contact_strains_percent": [0.1, -3.1], "area_angstrom2": 38.0, "formula": "C132H12Ge12Ti20", "electron_barrier_eV": 4.89, "hole_barrier_eV": 0.4, "interface_energy_J_per_m2": 2.03, "k_mesh": [6, 4, 1], "largest_force_eV_per_angstrom": 0.281, "relaxation_settled": true, "thickest_mixed_layer_angstrom": 0.0, "contact_atoms": 32, "contact_atoms_over_3.6_angstrom_from_the_semiconductors": 32, "structure_from_the_learned_potential": {"lattice_angstrom": [[5.035, 0.0, 0.0], [0.0, 7.553, 0.0], [0.264, -2.888, 37.971]], "species": ["Ti", "Ti", "Ge", "Ge", "Ti", "Ti", "Ti", "Ti", "Ge", "Ge", "H", "H", "H", "H", "H", "H", "C", "C", "C", "C", "C", "C", "C", "C", "C", "C", "C", "C", "C", "C", "C", "C", "C", "C", "C", "C", "C", "C", "C", "C", "C", "C", "C", "C", "C", "C", "C", "C", "C", "C", "C", "C", "C", "C", "C", "C", "C", "C", "C", "C", "C", "C", "C", "C", "C", "C", "C", "C", "C", "C", "C", "C", "C", "C", "C", "C", "C", "C", "C", "C", "C", "C", "C", "C", "C", "C", "C", "C", "C", "C", "C", "C", "C", "C", "C", "C", "C", "C", "C", "C", "C", "C", "C", "C", "C", "C", "C", "C", "C", "C", "C", "C", "C", "C", "C", "C", "C", "C", "C", "C", "C", "C", "C", "C", "C", "C", "C", "C", "C", "C", "C", "C", "C", "C", "C", "C", "C", "C", "C", "C", "C", "C", "C", "C", "C", "C", "C", "C", "H", "H", "H", "H", "H", "H", "Ge", "Ge", "Ti", "Ti", "Ti", "Ti", "Ge", "Ge", "Ti", "Ti", "Ti", "Ti", "Ti", "Ti", "Ge", "Ge", "Ge", "Ge", "Ti", "Ti", "Ti", "Ti"], "cartesian_positions_angstrom": [[4.894, 3.598, -15.253], [2.372, 7.177, -15.258], [2.373, 2.456, -15.229], [4.89, 0.764, -15.23], [2.377, 4.425, -13.526], [4.893, 6.348, -13.522], [3.636, 1.613, -13.05], [1.117, 1.613, -13.052], [2.374, 6.877, -12.595], [4.896, 3.907, -12.583], [1.242, 6.29, -9.832], [1.227, 3.781, -9.829], [3.808, 3.782, -9.835], [3.797, 6.292, -9.832], [3.792, 1.261, -9.817], [1.247, 1.252, -9.818], [0.814, 6.295, -8.826], [0.809, 3.779, -8.821], [4.231, 6.295, -8.828], [4.231, 3.779, -8.828], [4.234, 1.261, -8.816], [0.812, 1.26, -8.814], [1.167, 7.551, -8.01], [1.165, 2.522, -8.01], [3.875, 2.523, -8.014], [3.876, 5.036, -8.015], [3.875, 7.553, -8.014], [1.163, 5.038, -8.012], [2.521, 5.031, -7.207], [2.521, 7.552, -7.203], [2.521, 2.522, -7.204], [0.003, 7.558, -7.023], [0.002, 2.519, -7.022], [5.035, 5.034, -7.02], [2.521, 1.261, -6.281], [2.52, 3.779, -6.274], [2.52, 6.29, -6.282], [-0.0, 3.776, -6.172], [-0.001, 6.296, -6.177], [0.003, 1.261, -6.172], [3.762, 6.297, -5.336], [3.764, 3.775, -5.334], [1.273, 3.778, -5.337], [3.764, 1.261, -5.335], [1.278, 1.26, -5.336], [1.275, 6.297, -5.339], [1.272, 2.519, -4.448], [3.763, 5.037, -4.449], [3.764, 2.518, -4.444], [3.763, 7.554, -4.448], [1.272, 5.037, -4.448], [1.272, 7.555, -4.449], [2.518, 0.0, -3.561], [2.518, 2.518, -3.561], [2.518, 5.036, -3.561], [0.0, 0.0, -3.561], [0.0, 2.518, -3.561], [0.0, 5.036, -3.561], [2.518, 1.259, -2.67], [2.518, 3.777, -2.67], [2.518, 6.294, -2.67], [0.0, 1.259, -2.67], [0.0, 3.777, -2.67], [5.036, 6.294, -2.67], [3.777, 6.294, -1.78], [3.777, 1.259, -1.78], [3.777, 3.777, -1.78], [1.259, 6.294, -1.78], [1.259, 1.259, -1.78], [1.259, 3.777, -1.78], [3.777, 7.553, -0.89], [3.777, 2.518, -0.89], [3.777, 5.036, -0.89], [1.259, 7.553, -0.89], [1.259, 2.518, -0.89], [1.259, 5.036, -0.89], [0.0, 5.036, 0.0], [0.0, 0.0, 0.0], [0.0, 2.518, 0.0], [2.518, 5.036, 0.0], [2.518, 0.0, 0.0], [2.518, 2.518, 0.0], [0.0, 6.294, 0.89], [0.0, 1.259, 0.89], [0.0, 3.777, 0.89], [2.518, 6.294, 0.89], [2.518, 1.259, 0.89], [2.518, 3.777, 0.89], [1.259, 3.777, 1.78], [1.259, 6.294, 1.78], [1.259, 1.259, 1.78], [3.777, 3.777, 1.78], [3.777, 6.294, 1.78], [3.777, 1.259, 1.78], [1.259, 5.036, 2.67], [1.259, 7.553, 2.67], [1.259, 2.518, 2.67], [3.777, 5.036, 2.67], [3.777, 7.553, 2.67], [3.777, 2.518, 2.67], [2.518, 2.518, 3.561], [2.518, 5.036, 3.561], [2.518, 0.0, 3.561], [5.036, 2.518, 3.561], [5.036, 5.036, 3.561], [5.036, 0.0, 3.561], [2.517, 1.262, 4.445], [5.036, 3.775, 4.451], [2.518, 6.295, 4.441], [2.517, 3.778, 4.442], [5.034, 6.294, 4.454], [5.035, 1.256, 4.457], [1.274, 6.295, 5.336], [1.272, 3.777, 5.334], [3.763, 3.776, 5.334], [1.273, 1.259, 5.337], [3.76, 6.296, 5.336], [3.761, 1.258, 5.335], [1.276, 7.554, 6.224], [1.274, 2.519, 6.226], [1.274, 5.034, 6.224], [3.758, 0.0, 6.226], [3.76, 5.036, 6.22], [3.763, 2.517, 6.224], [5.036, 7.552, 7.059], [5.035, 2.516, 7.058], [5.033, 5.036, 7.059], [2.518, 2.519, 7.164], [2.518, 5.033, 7.163], [2.515, 7.552, 7.168], [5.037, 3.775, 7.908], [5.035, 6.295, 7.912], [5.037, 1.261, 7.909], [2.518, 6.292, 8.094], [2.52, 1.259, 8.09], [2.519, 3.777, 8.092], [1.162, 6.297, 8.903], [3.871, 3.778, 8.902], [3.874, 6.293, 8.903], [3.875, 1.259, 8.906], [1.163, 3.776, 8.904], [1.166, 1.257, 8.904], [4.227, 2.522, 9.714], [4.229, 5.034, 9.713], [4.232, 7.551, 9.71], [0.808, 5.04, 9.711], [0.811, 7.553, 9.713], [0.804, 2.514, 9.71], [3.804, 7.548, 10.714], [3.786, 2.522, 10.717], [1.241, 2.516, 10.715], [3.804, 5.039, 10.719], [1.236, 5.048, 10.716], [1.247, 7.556, 10.714], [0.121, 4.798, 13.492], [2.636, 0.216, 13.491], [1.382, 2.51, 13.948], [3.898, 2.506, 13.95], [0.121, 7.24, 14.424], [2.642, 5.323, 14.435], [0.12, 1.655, 16.129], [2.638, 3.346, 16.132], [0.122, 4.489, 16.157], [2.637, 0.514, 16.156], [2.637, 5.332, 17.79], [0.119, 7.224, 17.792], [1.38, 2.502, 18.32], [3.897, 2.5, 18.32], [2.637, 0.19, 18.718], [0.12, 4.811, 18.718], [0.122, 1.034, 20.155], [2.638, 3.966, 20.154], [3.897, 6.278, 20.552], [1.38, 6.277, 20.552], [0.12, 3.447, 21.077], [2.641, 1.554, 21.082]]}, "structure_relaxed_in_r2scan": {"lattice_angstrom": [[5.035, 0.0, 0.0], [0.0, 7.553, 0.0], [0.254, -2.882, 38.068]], "species": ["Ti", "Ti", "Ge", "Ge", "Ti", "Ti", "Ti", "Ti", "Ge", "Ge", "H", "H", "H", "H", "H", "H", "C", "C", "C", "C", "C", "C", "C", "C", "C", "C", "C", "C", "C", "C", "C", "C", "C", "C", "C", "C", "C", "C", "C", "C", "C", "C", "C", "C", "C", "C", "C", "C", "C", "C", "C", "C", "C", "C", "C", "C", "C", "C", "C", "C", "C", "C", "C", "C", "C", "C", "C", "C", "C", "C", "C", "C", "C", "C", "C", "C", "C", "C", "C", "C", "C", "C", "C", "C", "C", "C", "C", "C", "C", "C", "C", "C", "C", "C", "C", "C", "C", "C", "C", "C", "C", "C", "C", "C", "C", "C", "C", "C", "C", "C", "C", "C", "C", "C", "C", "C", "C", "C", "C", "C", "C", "C", "C", "C", "C", "C", "C", "C", "C", "C", "C", "C", "C", "C", "C", "C", "C", "C", "C", "C", "C", "C", "C", "C", "C", "C", "C", "C", "H", "H", "H", "H", "H", "H", "Ge", "Ge", "Ti", "Ti", "Ti", "Ti", "Ge", "Ge", "Ti", "Ti", "Ti", "Ti", "Ti", "Ti", "Ge", "Ge", "Ge", "Ge", "Ti", "Ti", "Ti", "Ti"], "cartesian_positions_angstrom": [[4.899, 3.524, -15.359], [2.381, 7.252, -15.353], [2.382, 2.466, -15.3], [4.899, 0.756, -15.299], [2.383, 4.458, -13.672], [4.9, 6.319, -13.667], [3.641, 1.611, -13.117], [1.123, 1.61, -13.119], [2.384, 6.878, -12.746], [4.9, 3.897, -12.756], [1.225, 6.296, -9.834], [1.225, 3.778, -9.832], [3.799, 3.779, -9.842], [3.798, 6.293, -9.845], [3.803, 1.258, -9.84], [1.238, 1.256, -9.839], [0.805, 6.297, -8.825], [0.807, 3.777, -8.822], [4.219, 6.294, -8.838], [4.219, 3.78, -8.833], [4.226, 1.26, -8.828], [0.814, 1.259, -8.828], [1.172, 7.556, -8.02], [1.172, 2.516, -8.02], [3.867, 2.521, -8.025], [3.865, 5.038, -8.024], [3.867, 7.552, -8.025], [1.168, 5.038, -8.019], [2.518, 5.034, -7.214], [2.521, 7.554, -7.213], [2.52, 2.522, -7.215], [-0.001, 7.556, -7.028], [-0.001, 2.519, -7.029], [5.032, 5.036, -7.028], [2.518, 1.262, -6.289], [2.516, 3.777, -6.284], [2.518, 6.293, -6.287], [-0.0, 3.778, -6.178], [-0.001, 6.296, -6.18], [0.002, 1.261, -6.178], [3.764, 6.296, -5.34], [3.764, 3.777, -5.339], [1.27, 3.778, -5.337], [3.764, 1.26, -5.342], [1.273, 1.259, -5.34], [1.27, 6.296, -5.341], [1.272, 2.518, -4.45], [3.763, 5.036, -4.451], [3.763, 2.517, -4.451], [3.763, 7.556, -4.45], [1.273, 5.038, -4.451], [1.273, 7.553, -4.45], [2.518, 0.0, -3.561], [2.518, 2.518, -3.561], [2.518, 5.036, -3.561], [0.0, 0.0, -3.561], [0.0, 2.518, -3.561], [0.0, 5.036, -3.561], [2.518, 1.259, -2.67], [2.518, 3.777, -2.67], [2.518, 6.294, -2.67], [0.0, 1.259, -2.67], [0.0, 3.777, -2.67], [5.036, 6.294, -2.67], [3.777, 6.294, -1.78], [3.777, 1.259, -1.78], [3.777, 3.777, -1.78], [1.259, 6.294, -1.78], [1.259, 1.259, -1.78], [1.259, 3.777, -1.78], [3.777, 7.553, -0.89], [3.777, 2.518, -0.89], [3.777, 5.036, -0.89], [1.259, 7.553, -0.89], [1.259, 2.518, -0.89], [1.259, 5.036, -0.89], [0.0, 5.036, 0.0], [0.0, 0.0, 0.0], [0.0, 2.518, 0.0], [2.518, 5.036, 0.0], [2.518, 0.0, 0.0], [2.518, 2.518, 0.0], [0.0, 6.294, 0.89], [0.0, 1.259, 0.89], [0.0, 3.777, 0.89], [2.518, 6.294, 0.89], [2.518, 1.259, 0.89], [2.518, 3.777, 0.89], [1.259, 3.777, 1.78], [1.259, 6.294, 1.78], [1.259, 1.259, 1.78], [3.777, 3.777, 1.78], [3.777, 6.294, 1.78], [3.777, 1.259, 1.78], [1.259, 5.036, 2.67], [1.259, 7.553, 2.67], [1.259, 2.518, 2.67], [3.777, 5.036, 2.67], [3.777, 7.553, 2.67], [3.777, 2.518, 2.67], [2.518, 2.518, 3.561], [2.518, 5.036, 3.561], [2.518, 0.0, 3.561], [5.036, 2.518, 3.561], [5.036, 5.036, 3.561], [5.036, 0.0, 3.561], [2.519, 1.259, 4.446], [5.035, 3.777, 4.456], [2.518, 6.294, 4.446], [2.518, 3.776, 4.446], [5.036, 6.295, 4.456], [5.036, 1.259, 4.456], [1.275, 6.294, 5.341], [1.275, 3.777, 5.34], [3.762, 3.777, 5.341], [1.275, 1.259, 5.34], [3.762, 6.296, 5.341], [3.763, 1.258, 5.341], [1.274, 7.554, 6.229], [1.274, 2.518, 6.228], [1.272, 5.035, 6.23], [3.763, 0.001, 6.232], [3.762, 5.036, 6.23], [3.762, 2.517, 6.229], [5.037, 7.555, 7.069], [5.036, 2.518, 7.066], [5.035, 5.036, 7.069], [2.518, 2.521, 7.178], [2.518, 5.034, 7.179], [2.518, 7.554, 7.179], [5.034, 3.775, 7.918], [5.034, 6.295, 7.917], [5.035, 1.262, 7.919], [2.516, 6.294, 8.102], [2.518, 1.262, 8.103], [2.517, 3.777, 8.107], [1.169, 6.296, 8.909], [3.865, 3.782, 8.912], [3.864, 6.293, 8.91], [3.866, 1.257, 8.913], [1.167, 3.78, 8.913], [1.171, 1.256, 8.91], [4.223, 2.52, 9.715], [4.223, 5.038, 9.724], [4.224, 7.55, 9.719], [0.81, 5.04, 9.719], [0.811, 7.553, 9.721], [0.811, 2.517, 9.713], [3.804, 7.548, 10.728], [3.798, 2.521, 10.726], [1.235, 2.516, 10.725], [3.803, 5.039, 10.733], [1.231, 5.042, 10.728], [1.233, 7.551, 10.729], [0.119, 4.789, 13.609], [2.634, 0.218, 13.602], [1.377, 2.504, 13.97], [3.894, 2.504, 13.968], [0.117, 7.212, 14.523], [2.636, 5.352, 14.524], [0.117, 1.651, 16.151], [2.636, 3.359, 16.151], [0.118, 4.419, 16.211], [2.635, 0.593, 16.207], [2.636, 5.342, 17.81], [0.118, 7.218, 17.806], [1.377, 2.505, 18.336], [3.894, 2.504, 18.336], [2.635, 0.195, 18.751], [0.118, 4.813, 18.754], [0.118, 1.036, 20.165], [2.636, 3.972, 20.168], [3.894, 6.281, 20.583], [1.377, 6.281, 20.584], [0.118, 3.441, 21.112], [2.636, 1.565, 21.108]]}}], "notes_on_the_results": {"notes": ["at hole barriers under 0.59 eV the Fermi level is inside r²SCAN's own valence band, whose holes may hold the barrier up"]}, "run_times": ["structure search with the learned potential PET-MAD (176 atoms): 1,793 s on 16 vCPUs (AMD EPYC).", "r²SCAN relaxation in our DFT code (176 atoms): 275 s on 16 vCPUs (AMD EPYC).", "r²SCAN single point in our DFT code (176 atoms): 412 s on 16 vCPUs (AMD EPYC)."]}